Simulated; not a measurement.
{"formula": "Li2Sb", "space_group": "P-62c", "property": "plasma frequency and Fermi velocity", "method": {"name": "r²SCAN", "program": "The DFT code and BoltzTraP2 26.3.1", "known_error": "In our tests on 28 metals, its plasma frequencies missed the measured ones by 13% in the median and were mostly too high, most of all in the magnets Fe and FeSn, at 1.7 and 2.6 times the measured."}, "notes": ["BoltzTraP2 interpolated the bands from 6032 irreducible k-points. The sums over the Fermi surface are at 300 K, without spin–orbit coupling. The plasma frequency is Drude's, unscreened. All electrons are taken to have one mean free path λ, which isn't calculated. Correlations that make electrons heavier are left out."], "caution": "Some of these results are doubtful; see the notes after them.", "values": {"plasma_frequency_eV": 2.8, "rms_fermi_velocity_1e5_m_per_s": 6.22, "resistivity_times_mean_free_path_1e-16_ohm_m2": 58.4, "lowest_plasma_frequency_eV": 0.55, "highest_plasma_frequency_eV": 4.78, "resistivity_times_mean_free_path_along_best_axis_1e-16_ohm_m2": 22.1, "resistivity_times_mean_free_path_along_worst_axis_1e-16_ohm_m2": 331}, "structure": {"cell": {"a": 7.941, "c": 6.521}, "sites": [["Li", "6g", 0.2915, 0, 0], ["Li", "6h", 0.0091, 0.6357, 0.25], ["Sb", "2b", 0, 0, 0.25], ["Sb", "4f", "1/3", "2/3", 0.5223]], "relaxed_in": "r²SCAN", "starting_structure": "a measured one from the Crystallography Open Database"}, "ground_state": {"method": "r²SCAN", "program": "dft", "energy_above_hull_meV_per_atom": 0, "magnetic_order": "none"}, "notes_on_the_results": {"notes": ["The plasma frequency is 0.55 eV in the ab plane and 4.78 along c, with a root mean square of 2.80. On their own k-mesh, these sums have 0.15 states per eV and atom at the Fermi level.", "The resistivity times λ is 331 × 10⁻¹⁶ Ω m² in the ab plane and 22.1 along c, with a harmonic mean of 58.4.", "Its free electrons move almost only along one direction. Such a metal often opens a gap by a Peierls distortion, which needs a larger cell or less symmetry than the relaxation allows."]}, "run_times": {"this_property": ["r²SCAN single point with band energies, 16 runs (18 atoms, 150 k-points): from 9 s (bands at 28 k-points) to 2.8 min (bands at 2,010 k-points) on 16 vCPUs (AMD EPYC), summing to 16 min.", "BoltzTraP2, band interpolation and Boltzmann transport, 6 runs (18 atoms): from 3 s (4 bands, 28 irreducible k-points) to 39 s (5 bands, 2,268 irreducible k-points) on 4 vCPUs (AMD EPYC), summing to 57 s.", "BoltzTraP2, band interpolation and Boltzmann transport (18 atoms, 5 bands, 6,032 irreducible k-points): 4.2 min on 32 vCPUs (AMD EPYC).", "Together these used 6.7 vCPU-hours."]}}